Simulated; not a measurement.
{"formula": "Zn3FeCr8S16", "space_group": "R3m", "property": "band gap and magnetic moments under pressure", "method": {"name": "r²SCAN, from cells of slightly less and more volume with the shape and atoms relaxed, at 0 K", "program": "dft", "known_error": "In our tests of r²SCAN on nine mostly stiff crystals without moments, the gap's dE/d ln V was on average 1.0 eV from the measured one and its dE/dP 7 meV per GPa, though a soft crystal's error per GPa can be many times that, and those tests say nothing of a magnet's slopes."}, "notes": ["The remaining notes are on the crystal's structure and ground state.", "r²SCAN's large moments can open a gap in a chalcogenide or pnictide of Fe, Co or Ni that is really a metal, as FeSe is, though a real gap may also be over twice as wide.", "r²SCAN can choose the wrong magnetic order, or give one to a crystal that really has none."], "caution": "Some of these results are doubtful; see the notes after them.", "structure": {"cell": {"a": 7.061, "c": 34.628}, "sites": [["Zn", "3a", 0, 0, 0], ["Zn", "3a", 0, 0, 0.1253], ["Zn", "3a", 0, 0, 0.5002], ["Fe", "3a", 0, 0, 0.6249], ["Cr", "3a", 0, 0, 0.3125], ["Cr", "3a", 0, 0, 0.8125], ["Cr", "9b", 0.167, 0.833, 0.3959], ["Cr", "9b", 0.167, 0.833, 0.8961], ["S", "3a", 0, 0, 0.1924], ["S", "3a", 0, 0, 0.4331], ["S", "3a", 0, 0, 0.6915], ["S", "3a", 0, 0, 0.9328], ["S", "9b", 0.1544, 0.8456, 0.7693], ["S", "9b", 0.1547, 0.8453, 0.2695], ["S", "9b", 0.1791, 0.8209, 0.0224], ["S", "9b", 0.1796, 0.8204, 0.5226]], "relaxed_in": "r²SCAN", "starting_structure": "a calculated one from the Materials Project"}, "values": {"gap_slope_with_pressure_meV_per_GPa": null, "gap_slope_with_log_volume_eV": null, "least_direct_gap_slope_with_log_volume_eV": null, "log_moment_slope_with_log_volume": 0.4, "hydrostatic_bulk_modulus_GPa": 94.4}, "ground_state": {"method": "r²SCAN", "program": "dft", "energy_above_hull_meV_per_atom": 0, "band_gap_eV": 0.55, "magnetic_order": "ferrimagnetic"}, "notes_on_the_results": {"notes": ["With 2% less and more volume (steps of 0.02 in ln V), and the shape and atoms relaxed, in the same magnetic order, the pressure changes by +1.97 and −1.81 GPa, which is a bulk modulus of 94.4 GPa. Each 1% of volume changes a by 0.34% and c by 0.33%.", "The r²SCAN gap changes by −30 meV when squeezed and by +18 meV when stretched. Those make no single slope, as the bottom of the conduction bands moves to another k-point when squeezed. The squeezed side alone gives a dE/d ln V of 1.48 eV and the stretched side 0.91, and neither counts as a result.", "The least direct gap is given no slope, since the cell folds the bands of a smaller one.", "The integral of the spin density's size, which is 1.07 μB per atom, changes by −0.81% when squeezed and by +0.80% when stretched, so d ln m/d ln V is 0.40. The net moment doesn't change.", "The remaining notes are on the crystal's structure and ground state.", "In its magnetic order, a distortion strains the crystal by up to 0.3% and shifts atoms by up to 0.02 Å, which is averaged out in the structure that is given."]}, "run_times": {"this_property": ["r²SCAN relaxation in a fixed cell, 7 runs (28 atoms, 81 k-points, spin-polarised): from 70 s (1 step) to 2.4 min (4 steps) on 16 vCPUs (AMD EPYC), summing to 13 min.", "r²SCAN single point with band energies, 3 runs (28 atoms, 81 k-points, bands at 17 k-points, spin-polarised): 50 to 68 s each on 16 vCPUs (AMD EPYC), summing to 2.9 min.", "Together these used 4.2 vCPU-hours."]}}